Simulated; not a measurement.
{"formula": "VTe2", "space_group": "C2/m", "property": "electric field gradients and quadrupole couplings", "method": {"name": "r²SCAN+rVV10", "program": "dft", "known_error": "In our tests on 74 crystals, none a known magnet or with a U, 83 quadrupole couplings lay typically 10% from the measured ones, but small ones can be far off, and in four salts with nearly degenerate d orbitals Fe's Mössbauer splittings were mostly 1.6 to 3 times too large."}, "notes": ["The gradients are for atoms at rest. Vzz is the tensor's principal value of largest size. A coupling is the size of eQVzz/h, for the isotope's tabulated quadrupole moment Q (Stone, IAEA, INDC(NDS)-0833, 2021). A site's number counts its element's sites in the structure's order.", "Spin–orbit coupling is left out, which can move the gradients at and beside Te. In our tests it moved some heavy elements' by next to nothing, and Bi's in Bi₂Se₃ by over half.", "The gradients are those of the magnetic state, whose order, uneven filling of the orbitals or slight distortion can give a site a gradient or an asymmetry that the structure's symmetry forbids. Where it makes a site's atoms differ, the largest is given. An NQR line leaves out the hyperfine field of that order, which would split it.", "The remaining notes are on the crystal's structure and ground state.", "A real form can lie above another if it is made at high pressure or temperature. DFT can also misrank two forms, as r²SCAN puts rutile above anatase, and hcp Co above bcc.", "r²SCAN+rVV10 can give a metal moments that are too large, or that the real one lacks, and can choose the wrong order.", "r²SCAN's large moments on V made several metals' volumes over 5% too large in our tests."], "caution": "Some of these results are doubtful; see the notes after them.", "structure": {"cell": {"a": 14.32, "b": 3.788, "c": 9.067, "beta": 108.32}, "sites": [["V", "2a", 0, 0, 0], ["V", "4i", 0.3516, 0, 0.6946], ["Te", "4i", 0.0158, 0, 0.3064], ["Te", "4i", 0.2956, 0, 0.3733], ["Te", "4i", 0.3583, 0, 0.9842]], "relaxed_in": "r²SCAN+rVV10", "starting_structure": "a calculated one from the Materials Project"}, "values": {"sites": {"V1": {"Vzz_1e21_V_per_m2": 2.62, "asymmetry": 0.64, "Vzz_axis": "at 26° to its shortest bond (to Te)", "isotope": "51V", "quadrupole_coupling_size_MHz": 3.3, "highest_NQR_line_MHz": 0.676}, "V2": {"Vzz_1e21_V_per_m2": -1.95, "asymmetry": 0.3, "Vzz_axis": "at 78° to its shortest bond (to Te)", "isotope": "51V", "quadrupole_coupling_size_MHz": 2.45, "highest_NQR_line_MHz": 0.52}, "Te1": {"Vzz_1e21_V_per_m2": -11.0, "asymmetry": 1.0}, "Te2": {"Vzz_1e21_V_per_m2": -10.6, "asymmetry": 0.28}, "Te3": {"Vzz_1e21_V_per_m2": -14.6, "asymmetry": 0.09}}}, "ground_state": {"method": "r²SCAN+rVV10", "program": "dft", "energy_above_hull_meV_per_atom": 93, "magnetic_order": "ferromagnetic", "kind_of_order_is_decided_in_this_method": false}, "notes_on_the_results": {"notes": ["By Löwdin's projections, V1's d orbitals hold 3.90 electrons, and dxy + dx²−y² − (dxz + dyz)/2 − dz² is +0.15, with z along the axis of Vzz; V2's d orbitals hold 3.89 electrons, and dxy + dx²−y² − (dxz + dyz)/2 − dz² is −0.09, with z along the axis of Vzz. These counts move charge from anions to cations, so they compare only between sites with like neighbours, and to about 0.03 electron. A positive imbalance makes Vzz more positive, but uneven p orbitals, which aren't counted, often outweigh it.", "At Te1, Te2 and Te3, a coarser mesh of k-points may change the gradient by up to a quarter, or by 0.04 × 10²¹ V/m² where it is small.", "Where the asymmetry is near 1, Vzz's sign and axis say little.", "The remaining notes are on the crystal's structure and ground state.", "The crystal lies 93 meV per atom above another structure of this formula, one built by analogy with a form of MnTe₂, in space group Pa-3.", "The magnetic order is undecided, since the lowest states are too close to rank with confidence."]}, "run_times": {"this_property": ["r²SCAN+rVV10 single point with electric field gradients, 2 runs (9 atoms, spin-polarised): 77 s (972 k-points) and 2.4 min (1,620 k-points) on 16 vCPUs (AMD EPYC).", "r²SCAN+rVV10 single point (9 atoms, 480 k-points, spin-polarised): 94 s on 16 vCPUs (Intel Xeon).", "Together these used 84 vCPU-minutes."]}}